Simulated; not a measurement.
{"film": "amorphous SiO₂", "gas": "Ar", "method": "Plane-wave PAW DFT in VASP 6.6.1, at Γ, in fixed periodic cells with one neutral molecule or atom of the gas. The learned potential PET-MAD-S 1.6, with D3, proposed the sites and paths, and chose the optimiser's steps. Any structure here was then relaxed on r²SCAN+rVV10's own forces, with a cutoff of 400 eV and VASP's standard PAW datasets for most non-metals. Those settings also gave the vibrations, and leave multiple bonds such as N₂'s about 1% too long. Energies are single points at those structures, with more accurate datasets and a cutoff of 600 eV, in r²SCAN+rVV10, rev-vdW-DF2, PBE0-D3(BJ) and r²SCAN. The last lacks long-range dispersion, and any of them may prefer another site or path than the first's. Spin is assumed to be absent. Energies have no zero-point or thermal term, unless they say so.", "cells": "The film is modelled by 6 periodic cells, with no surface, which were chosen from 12 for a low energy, a wide gap and few dangling bonds. First the learned potential PET-MAD-S 1.6 quenched them from the melt at a median of about 80 K/ps, with springs to keep hot anions from pairing. r²SCAN, in an earlier build of our DFT code, then aged each by keeping whichever of over 100 local disturbances lowered it, and r²SCAN+rVV10 relaxed it to zero stress. This case tried 5 of them, with their atoms relaxed again in VASP.", "check_against_measurements": "This case is in the set that passed. r²SCAN+rVV10's medians, with zero-point energy, were compared with measurements by marks that were set beforehand. Plain, melt-quenched amorphous SiO₂ passes, against silica glass. For He, Ne, H₂, O₂, Ar and N₂ the barriers to diffusion are off by 0.11 eV (14%) on average, and the permeabilities, at 200 to 1,000 °C, by a factor of 5. With Kr too, the permeabilities' activation energies are off by 0.16 eV (19%). Ar's barriers are too high, and O₂'s and N₂'s too low. SiO₂ of ordinary density that was built by bond switching is too open: its permeabilities are about 30 times too high, and their activation energies just miss their mark of 25%. A looser set of four barriers to diffusion, whose real films may differ from these cells, is off by 44%, and misses its mark of 35%. He's in amorphous ZrSiO₄ is within 1%, and water's is too low by under 10% in SiO₂ and by about a quarter in porous SiCOH, but H₂'s in hydrogenated carbon is six times too high. Against membranes that probably have pores or defects, with no mark, the activation energies of He and H₂ in SiC:H are six to eight times too high, and in the most methylated SiCOH, He's is about 20% too high and CO₂'s a third of the measured one. So a deposited film may pass a gas far more easily than these cells do.", "known_errors": "These are of the barrier to permeation in r²SCAN+rVV10, with percentages of the values' mean size. A case's cells scatter by 0.42 eV (37%) on average, as a standard deviation, so a median of five is itself rough. In cells of 22 films, nearly all of light elements, eight k-points or single points in a second code (our DFT code) each moved it by under 0.01 eV (under 1%) on average. Relaxing at the final settings moved it by 0.02 eV (1%), mostly through one cell that fell by a fifth. In the learned potential, eight copies of the cell with one molecule lowered it by 0.04 eV (3%) on average, and by up to 0.12 eV, in the 20 that converged. A harder search from another seed gave the same value, to 0.03 eV, in 24 of 28 cells, a lower one in two, a higher one in one, and no path in one. ", "film_alone": {"atoms_in_a_cell": {"O": 72, "Si": 36}, "density_g_per_cm3": 2.27, "median_gap_at_Γ_eV": {"r²SCAN+rVV10": 6.23, "rev-vdW-DF2": 5.43, "PBE0-D3(BJ)": 8.24, "r²SCAN": 6.36}}, "definitions": "A cell's path is the lowest that was found on which the gas can go on without end, in any one direction, through the periodic film. A window is a narrow place between two voids, and a top is a maximum of the energy along a path. The barrier to permeation is the highest top's energy minus the free gas's, and is negative where the whole path lies below that. The barrier to diffusion is that top's energy minus the cell's lowest site's, for a gas that has come to equilibrium among the sites. The gas has to stay whole, with no new covalent bond, though it may bind to a metal's ion, and H₂O, NH₃, HF and H₂ to any cation. Nothing here includes pinholes, cracks, grain boundaries, pores wider than a cell or transport after a reaction, any of which can carry far more in a real film. The potential searched the windows, dropping any hop in which the gas reacts, and it alone shows that a path joins up. DFT converged those of its tops that could be the highest, and their rivals, and then relaxed to both sides of the highest. A ring is a loop of the film's bonds at that top. The gas is followed in straight lines from the top to the minima on both sides, and may cross the smallest ring well before or after the top, which counts only if that ring is still whole. A larger ring is also named if one was found around the gas at the top. A top's lowest vibration is taken for the one along the path, and is left out. The gas's vibrations are harmonic, with the film held. One whose force constant is negative or under 0.05 eV/Å² is listed as soft, and is raised to that wherever it's used. The film's strain energy is that of its atoms as they stand, with the gas taken away, minus the relaxed film's. Two of the film's atoms count as bonded up to 0.33 Å beyond their covalent radii's sum, but not a metal to a metal, Si or Ge, nor two cations that only share an edge. A bond is listed as broken or made only if their distance also changes by more than 0.5 Å.", "cells_with_a_value": 5, "median_barrier_to_permeation_eV": {"r²SCAN+rVV10": 1.15, "rev-vdW-DF2": 1.24, "PBE0-D3(BJ)": 1.2, "r²SCAN": 1.38}, "methods_with_dispersion_agree_on_that": {"on_the_sign": true, "spread_eV": 0.09, "as_a_percent_of_r²SCAN+rVV10's": 8}, "median_barrier_to_diffusion_eV": {"r²SCAN+rVV10": 1.37, "rev-vdW-DF2": 1.39, "PBE0-D3(BJ)": 1.39, "r²SCAN": 1.4}, "r²SCAN+rVV10's_medians_with_the_gas's_zero-point_energy_eV": {"permeation": 1.18, "diffusion": 1.39}, "rough_permeability": {"about": "By transition-state theory at each cell's highest top alone: (kT/h) × (q_top/q_gas) × exp(−E/kT) × L²/(3V) ÷ RT. E is the barrier to permeation with no zero-point energy, L the path's repeat and V the cell's volume. q_top is the partition function of the gas's vibrations there, less the lowest, and q_gas the free ideal gas's in a unit volume, both from the bottoms of their wells. Every method takes r²SCAN+rVV10's vibrations. For a dilute gas, the flux through a film is this times the difference in pressure, divided by the thickness. It leaves out other paths and tops, tunnelling, the film's own motion and any change in the film on heating. It's therefore uncertain by a power of ten at best, and by many where the barrier is high, the film is cold or the cells differ.", "median_log10_of_mol_per_m_s_Pa": {"25 °C": {"r²SCAN+rVV10": -34.0, "rev-vdW-DF2": -35.5, "PBE0-D3(BJ)": -34.8, "r²SCAN": -37.9}, "200 °C": {"r²SCAN+rVV10": -26.6, "rev-vdW-DF2": -27.6, "PBE0-D3(BJ)": -27.1, "r²SCAN": -29.1}, "400 °C": {"r²SCAN+rVV10": -22.9, "rev-vdW-DF2": -23.6, "PBE0-D3(BJ)": -23.2, "r²SCAN": -24.6}, "900 °C": {"r²SCAN+rVV10": -19.1, "rev-vdW-DF2": -19.6, "PBE0-D3(BJ)": -19.3, "r²SCAN": -20.1}}, "r²SCAN+rVV10's_in_each_cell": {"25 °C": [-30.8, -34.0, -34.2, -16.6, -34.0], "200 °C": [-24.6, -26.6, -26.8, -15.5, -26.7], "400 °C": [-21.5, -22.9, -23.0, -14.9, -23.0], "900 °C": [-18.3, -19.1, -19.2, -14.3, -19.2]}}, "by_cell": {"cell 1": {"search": "The potential tried 72 windows and relaxed 13 hops among 16 sites, in 8,903 force calls. The path repeats after 11.4 Å. DFT was run at 1 of its 3 tops, and at 0 of rival paths.", "highest_top": {"energy_above_the_free_gas_eV": {"r²SCAN+rVV10": 0.96, "rev-vdW-DF2": 1.05, "PBE0-D3(BJ)": 1.08, "r²SCAN": 1.21}, "r²SCAN+rVV10": {"it_is": "a converged saddle", "zero-point_energy_above_the_free_gas's_eV": 0.03, "gas's_wavenumbers_per_cm": [170, 240], "nearest_contacts_Å": "Ar···O 2.70, Ar···O 2.73, Ar···O 2.75, Ar···O 2.96, Ar···O 2.96, Ar···Si 3.01", "gas's_Bader_charge": -0.01, "from_its_centre_to_the_untouched_film's_nearest_atom_Å": 2.08, "film's_largest_move_Å": "O 0.69", "film's_strain_energy_eV": 0.49, "film's_bonds_changed": "none", "film's_atoms_within_4_Å_of_that_centre": "O 0.25 2.13 -1.64; O -0.86 -0.21 -2.58; O 0.15 -1.77 2.10; O 0.05 -2.94 -0.33; O 1.15 0.81 2.60; Si -0.67 -2.72 1.10; O 0.69 2.80 0.89; Si 1.32 -0.79 2.64; O -2.15 -2.08 0.88; Si -0.66 1.38 -2.74; Si 0.32 2.16 2.31; O -1.25 1.69 2.46; O 2.61 -1.06 1.68; Si 0.17 3.32 -0.55; O 2.30 -2.35 -1.41; Si 0.90 -3.14 -1.66; O 0.16 -2.54 -2.97; O -2.11 2.02 -2.62; Si -0.90 -1.48 -3.57"}}, "barrier_to_diffusion_eV": {"r²SCAN+rVV10": 1.21, "rev-vdW-DF2": 1.24, "PBE0-D3(BJ)": 1.29, "r²SCAN": 1.26}, "the_step_across_that_top_in_r²SCAN+rVV10": {"gas's_move_Å": 5.0, "film's_largest_move_Å": 0.5, "smallest_ring_found_that_the_gas_passes_through": "Si₇O₇", "top_above_the_minima_on_its_two_sides,_at_the_relaxations'_settings_eV": [0.78, 1.02]}}, "cell 2": {"search": "The potential tried 71 windows and relaxed 7 hops among 9 sites, in 7,331 force calls. The path repeats after 11.6 Å. DFT was run at 1 of its 2 tops, and at 0 of rival paths.", "highest_top": {"energy_above_the_free_gas_eV": {"r²SCAN+rVV10": 1.16, "rev-vdW-DF2": 1.31, "PBE0-D3(BJ)": 1.2, "r²SCAN": 1.39}, "r²SCAN+rVV10": {"it_is": "a converged saddle", "zero-point_energy_above_the_free_gas's_eV": 0.02, "gas's_wavenumbers_per_cm": [120, 270], "nearest_contacts_Å": "Ar···O 2.61, Ar···O 2.62, Ar···O 2.71, Ar···Si 2.84, Ar···O 2.87, Ar···O 2.96", "gas's_Bader_charge": 0.0, "from_its_centre_to_the_untouched_film's_nearest_atom_Å": 2.18, "film's_largest_move_Å": "O 0.47", "film's_strain_energy_eV": 0.56, "film's_bonds_changed": "none", "film's_atoms_within_4_Å_of_that_centre": "O 2.52 -0.71 0.05; O -2.54 0.65 -0.03; O 0.70 -2.61 0.13; Si -1.88 2.11 -0.24; O -0.88 2.57 0.93; O -1.07 2.22 -1.65; O 2.44 1.91 -0.81; Si 2.27 -2.30 -0.10; Si 3.20 0.74 0.04; O 1.20 2.27 2.59; O -1.75 -3.11 -0.92; Si -0.31 2.79 2.41; Si -0.45 -3.70 -0.16; Si -3.78 -0.21 -0.61; O -1.67 0.56 -3.54; Si -1.09 2.04 -3.25"}}, "barrier_to_diffusion_eV": {"r²SCAN+rVV10": 1.44, "rev-vdW-DF2": 1.59, "PBE0-D3(BJ)": 1.48, "r²SCAN": 1.49}, "the_step_across_that_top_in_r²SCAN+rVV10": {"gas's_move_Å": 6.1, "film's_largest_move_Å": 0.4, "smallest_ring_found_that_the_gas_passes_through": "Si₉O₉", "top_above_the_minima_on_its_two_sides,_at_the_relaxations'_settings_eV": [1.46, 1.16]}}, "cell 3": {"search": "The potential tried 72 windows and relaxed 14 hops among 17 sites, in 9,027 force calls. The path repeats after 12.0 Å. DFT was run at 1 of its 8 tops, and at 0 of rival paths.", "highest_top": {"energy_above_the_free_gas_eV": {"r²SCAN+rVV10": 1.17, "rev-vdW-DF2": 1.3, "PBE0-D3(BJ)": 1.22, "r²SCAN": 1.38}, "r²SCAN+rVV10": {"it_is": "a converged saddle", "zero-point_energy_above_the_free_gas's_eV": 0.02, "gas's_wavenumbers_per_cm": [160, 230], "nearest_contacts_Å": "Ar···O 2.62, Ar···O 2.67, Ar···O 2.74, Ar···O 2.87, Ar···O 3.04, Ar···Si 3.13", "gas's_Bader_charge": 0.0, "from_its_centre_to_the_untouched_film's_nearest_atom_Å": 2.03, "film's_largest_move_Å": "O 0.65", "film's_strain_energy_eV": 0.67, "film's_bonds_changed": "none", "film's_atoms_within_4_Å_of_that_centre": "O -1.56 -2.07 0.39; O 1.52 2.14 0.49; O -0.39 0.58 -2.64; O 2.42 -0.14 1.54; O -0.58 -0.98 2.82; Si -1.77 -1.69 1.96; O -0.59 3.09 -0.71; O -1.79 -1.53 -2.22; Si 1.03 2.98 -0.78; Si 2.68 1.42 1.30; Si 1.14 0.95 -2.99; O 1.56 2.22 -2.11; Si -2.44 -2.24 -0.95; O 2.23 -0.25 -2.79; O -2.97 -0.65 1.91; Si -1.57 -0.33 -3.26"}}, "barrier_to_diffusion_eV": {"r²SCAN+rVV10": 1.46, "rev-vdW-DF2": 1.54, "PBE0-D3(BJ)": 1.48, "r²SCAN": 1.48}, "the_step_across_that_top_in_r²SCAN+rVV10": {"gas's_move_Å": 7.2, "film's_largest_move_Å": 0.3, "smallest_ring_found_that_the_gas_passes_through": "Si₈O₈", "top_above_the_minima_on_its_two_sides,_at_the_relaxations'_settings_eV": [1.46, 0.97]}}, "cell 4": {"search": "The potential tried 70 windows and relaxed 6 hops among 13 sites, in 4,660 force calls. The path repeats after 12.0 Å. DFT was run at 1 of its 5 tops, and at 0 of rival paths.", "highest_top": {"energy_above_the_free_gas_eV": {"r²SCAN+rVV10": 0.15, "rev-vdW-DF2": 0.26, "PBE0-D3(BJ)": 0.2, "r²SCAN": 0.35}, "r²SCAN+rVV10": {"it_is": "a converged saddle", "zero-point_energy_above_the_free_gas's_eV": 0.02, "gas's_wavenumbers_per_cm": [70, 180], "nearest_contacts_Å": "Ar···O 2.78, Ar···O 2.84, Ar···O 3.04, Ar···O 3.10, Ar···O 3.24, Ar···Si 3.36", "gas's_Bader_charge": 0.0, "from_its_centre_to_the_untouched_film's_nearest_atom_Å": 2.57, "film's_largest_move_Å": "O 0.28", "film's_strain_energy_eV": 0.11, "film's_bonds_changed": "none", "film's_atoms_within_4_Å_of_that_centre": "O 2.03 -0.98 -1.63; O -2.37 0.23 1.54; O -1.35 2.57 0.90; O 2.96 0.88 0.28; O -2.30 -2.19 0.65; Si -2.72 1.70 1.02; Si 3.24 -0.18 -0.93; Si -2.49 -1.32 1.98; O -2.28 -1.68 -1.99; O 0.02 -1.67 -3.26; O -1.31 -1.78 2.96; Si 1.62 -1.55 -3.11; O -3.47 1.78 -0.43; Si -2.86 -2.59 -0.79"}}, "barrier_to_diffusion_eV": {"r²SCAN+rVV10": 0.4, "rev-vdW-DF2": 0.48, "PBE0-D3(BJ)": 0.42, "r²SCAN": 0.43}, "the_step_across_that_top_in_r²SCAN+rVV10": {"gas's_move_Å": 3.6, "film's_largest_move_Å": 0.2, "smallest_ring_found_that_the_gas_passes_through": "Si₉O₉", "top_above_the_minima_on_its_two_sides,_at_the_relaxations'_settings_eV": [0.14, 0.36]}}, "cell 5": {"search": "The potential tried 71 windows and relaxed 6 hops among 12 sites, in 5,951 force calls. The path repeats after 11.9 Å. DFT was run at 1 of its 5 tops, and at 0 of rival paths.", "highest_top": {"energy_above_the_free_gas_eV": {"r²SCAN+rVV10": 1.15, "rev-vdW-DF2": 1.24, "PBE0-D3(BJ)": 1.23, "r²SCAN": 1.39}, "r²SCAN+rVV10": {"it_is": "a converged saddle", "zero-point_energy_above_the_free_gas's_eV": 0.03, "gas's_wavenumbers_per_cm": [190, 250], "nearest_contacts_Å": "Ar···O 2.57, Ar···O 2.58, Ar···O 2.69, Ar···O 2.87, Ar···O 3.02, Ar···O 3.06", "gas's_Bader_charge": -0.01, "from_its_centre_to_the_untouched_film's_nearest_atom_Å": 2.2, "film's_largest_move_Å": "O 0.39", "film's_strain_energy_eV": 0.46, "film's_bonds_changed": "none", "film's_atoms_within_4_Å_of_that_centre": "O -1.30 1.90 -1.16; O -0.52 -2.47 0.52; O 2.24 0.78 1.26; O 1.06 2.65 -0.38; O -1.36 -1.68 -2.11; O 1.69 -1.70 1.91; Si -1.24 -2.80 -0.92; Si 2.26 2.27 0.64; Si -0.14 2.98 -1.39; Si 0.81 -2.94 1.35; Si 2.37 -0.32 2.42; Si -2.85 1.67 -1.45; O 1.83 -2.59 -1.94; O -3.12 0.27 -2.16; Si -2.37 -0.84 -3.07"}}, "barrier_to_diffusion_eV": {"r²SCAN+rVV10": 1.37, "rev-vdW-DF2": 1.39, "PBE0-D3(BJ)": 1.39, "r²SCAN": 1.4}, "the_step_across_that_top_in_r²SCAN+rVV10": {"gas's_move_Å": 4.2, "film's_largest_move_Å": 0.2, "smallest_ring_found_that_the_gas_passes_through": "Si₇O₇", "top_above_the_minima_on_its_two_sides,_at_the_relaxations'_settings_eV": [1.36, 0.96]}}}, "run_times": ["r²SCAN+rVV10 relaxation and vibrations of the free gas, in VASP (1 atoms): 98 s on 16 vCPUs (Intel Xeon).", "single points in r²SCAN+rVV10, then rev-vdW-DF2, then r²SCAN, then PBE0-D3(BJ), in VASP, 16 runs (1 to 109 atoms): 177 to 1,698 s each on 16 vCPUs (AMD EPYC, Intel Xeon).", "r²SCAN+rVV10 relaxation of the film alone, in VASP, 9 runs (108 atoms): 171 to 869 s each on 16 vCPUs (AMD EPYC, Intel Xeon).", "the search for sites and paths with the learned potential PET-MAD-S 1.6, 5 runs (109 atoms): 589 to 1,774 s each on 16 vCPUs (AMD EPYC, Intel Xeon).", "r²SCAN+rVV10 relaxation of the gas at a site, in VASP, 17 runs (109 atoms): 123 to 445 s each on 16 vCPUs (AMD EPYC, Intel Xeon).", "r²SCAN+rVV10 search for the saddle at a top, in VASP, 5 runs (109 atoms): 345 to 501 s each on 16 vCPUs (AMD EPYC, Intel Xeon).", "r²SCAN+rVV10 relaxations from both sides of the highest top, in VASP, 5 runs (109 atoms): 1,091 to 2,162 s each on 16 vCPUs (AMD EPYC, Intel Xeon).", "single points in r²SCAN+rVV10, in VASP, 10 runs (108 atoms): 225 to 325 s each on 16 vCPUs (AMD EPYC, Intel Xeon).", "r²SCAN+rVV10 vibrations of the gas in the held film, in VASP, 10 runs (109 atoms): 383 to 576 s each on 16 vCPUs (AMD EPYC)."]}